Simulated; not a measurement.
{"formula": "C12H10CuN6O3", "space_group": "P-1", "property": "Bader charges", "method": {"name": "r²SCAN+rVV10, with Bader's analysis of the density", "program": "our DFT code", "known_error": "In our tests on over 100 crystals, our DFT code's and VASP's mean charges of an element differed by 0.01 e in the median, and by about 0.3 e at most, in perchlorates, where our DFT code's match a calculation with all the electrons."}, "notes": ["Sites are numbered by element in the order of the structure's list, and are given only where an element's atoms differ by 0.05 e or more.", "A Bader charge is not an oxidation state: in a salt it's usually smaller, and in an alloy it also counts how the atoms share the space.", "Our own script averages the atoms' charges, and gives any maximum of the density on a bond between two like atoms of a non-metal or metalloid to those atoms.", "The remaining notes are on the crystal's structure and ground state.", "r²SCAN makes azides too stable beside N₂. So an azide can seem stable though the real one would release energy by giving off N₂.", "r²SCAN binds monovalent Cu in oxides too weakly against divalent Cu and the metal, by about 0.1 eV for each Cu atom in our test against measurement. So it makes Cu₂O unstable against CuO and Cu, though the real one is stable.", "Without a U, the gap in r²SCAN+rVV10 of a compound with moments on an open d shell can be several times too narrow.", "r²SCAN+rVV10 can choose the wrong magnetic order, or give one to a crystal that really has none."], "caution": "The crystal's structure or ground state is in some doubt; see the notes after the results.", "values": {"mean_charges_e": {"Cu": 1.12, "C": 0.43, "O": -1.22, "N": -0.78, "H": 0.21}, "charges_of_unlike_sites_e": {"C1": 1.53, "C2": 0.54, "C3": 0.52, "C4": 0.0, "C5": 0.0, "C6": 1.53, "C7": 0.51, "C8": -0.02, "C9": -0.01, "C10": -0.01, "C11": 0.54, "C12": -0.01, "N1": -1.33, "N2": -1.32, "N3": -1.33, "N4": -0.24, "N5": -0.11, "N6": -0.36, "H1": 0.11, "H2": 0.1, "H3": 0.13, "H4": 0.63, "H5": 0.12, "H6": 0.11, "H7": 0.08, "H8": 0.12, "H9": 0.62, "H10": 0.1}, "mean_basin_volumes_Å3": {"Cu": 10.6, "C": 9.3, "O": 16.5, "N": 13.3, "H": 5.0}}, "structure": {"cell": {"a": 7.272, "b": 8.705, "c": 10.481, "alpha": 77.73, "beta": 84.52, "gamma": 69.17}, "sites": [["Cu", "2i", 0.0967, 0.2682, 0.1407], ["C", "2i", 0.0393, 0.7782, 0.0901], ["C", "2i", 0.0742, 0.773, 0.5873], ["C", "2i", 0.1247, 0.2889, 0.8671], ["C", "2i", 0.1916, 0.3108, 0.7385], ["C", "2i", 0.2071, 0.8119, 0.4934], ["C", "2i", 0.2103, 0.8505, 0.8894], ["C", "2i", 0.212, 0.8417, 0.7476], ["C", "2i", 0.3468, 0.8676, 0.5303], ["C", "2i", 0.3442, 0.3742, 0.7079], ["C", "2i", 0.349, 0.8837, 0.6593], ["C", "2i", 0.3493, 0.3881, 0.9325], ["C", "2i", 0.4243, 0.4132, 0.8063], ["O", "2i", 0.1222, 0.8161, 0.1691], ["O", "2i", 0.3216, 0.9069, 0.9303], ["O", "2i", 0.342, 0.0135, 0.1853], ["N", "2i", 0.0753, 0.7897, 0.9588], ["N", "2i", 0.0768, 0.787, 0.7115], ["N", "2i", 0.2036, 0.327, 0.9617], ["N", "2i", 0.2289, 0.4161, 0.317], ["N", "2i", 0.2275, 0.4529, 0.4171], ["N", "2i", 0.2379, 0.3828, 0.2116], ["H", "2i", 0.0352, 0.2728, 0.4377], ["H", "2i", 0.1221, 0.2813, 0.6647], ["H", "2i", 0.1999, 0.7977, 0.3939], ["H", "2i", 0.2986, 0.9374, 0.1498], ["H", "2i", 0.3972, 0.3946, 0.608], ["H", "2i", 0.4044, 0.4157, 1.0142], ["H", "2i", 0.4528, 0.8972, 0.4587], ["H", "2i", 0.4563, 0.9245, 0.6937], ["H", "2i", 0.4572, 0.0245, 0.1344], ["H", "2i", 0.456, 0.5386, 0.2127]], "relaxed_in": "r²SCAN+rVV10", "starting_structure": "a measured one from the Crystallography Open Database"}, "ground_state": {"method": "r²SCAN+rVV10", "program": "our DFT code", "energy_above_hull_meV_per_atom": 255, "magnetic_order": "antiferromagnetic", "kind_of_order_is_decided_in_this_method": false}, "notes_on_the_results": {"notes": ["The remaining notes are on the crystal's structure and ground state.", "Its volume ends 6% smaller than in the measured structure from which it began. The calculation leaves out thermal and zero-point expansion.", "The magnetic order is undecided, since the lowest states are too close to rank with confidence."]}, "run_times": {"this_property": ["Our DFT code, r²SCAN+rVV10 single point with Bader charges (64 atoms, 60 k-points, spin-polarised): 3.3 min on 16 vCPUs (AMD EPYC)."]}}